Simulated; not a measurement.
{"formula": "Ir4Au2B3", "space_group": "Amm2", "property": "electric field gradients and quadrupole couplings", "method": {"name": "r²SCAN", "program": "dft", "known_error": "These runs use's own PAW data, which differ from the ground state's."}, "notes": ["The gradients are for atoms at rest. Vzz is the tensor's principal value of largest size. A coupling is the size of eQVzz/h, for the isotope's tabulated quadrupole moment Q (Stone, IAEA, INDC(NDS)-0833, 2021). A site's number counts its element's sites in the structure's order.", "Spin–orbit coupling is left out, which can move the gradients at and beside Ir and Au. In our tests it moved some heavy elements' by next to nothing, and Bi's in Bi₂Se₃ by over half."], "caution": "Some of these results are doubtful; see the notes after them.", "structure": {"cell": {"a": 2.811, "b": 2.838, "c": 28.406}, "sites": [["Ir", "2a", 0, 0, 0], ["Ir", "2a", 0, 0, 0.4112], ["Ir", "2b", 0.5, 0, 0.0903], ["Ir", "2b", 0.5, 0, 0.6811], ["Au", "2a", 0, 0, 0.2586], ["Au", "2b", 0.5, 0, 0.8343], ["B", "2a", 0, 0, 0.1517], ["B", "2a", 0, 0, 0.555], ["B", "2b", 0.5, 0, 0.9428]], "relaxed_in": "r²SCAN", "starting_structure": "a guess, made by putting other elements into another crystal's structure, and relaxing or resizing it with learned potentials"}, "values": {"sites": {"Ir1": {"Vzz_1e21_V_per_m2": -3.52, "asymmetry": 0.92, "isotope": "191Ir", "quadrupole_coupling_size_MHz": 69.5, "highest_NQR_line_MHz": 39.4}, "Ir2": {"Vzz_1e21_V_per_m2": 12.4, "asymmetry": 0.89, "isotope": "191Ir", "quadrupole_coupling_size_MHz": 244, "highest_NQR_line_MHz": 137}, "Ir3": {"Vzz_1e21_V_per_m2": 3.64, "asymmetry": 0.9, "isotope": "191Ir", "quadrupole_coupling_size_MHz": 71.8, "highest_NQR_line_MHz": 40.5}, "Ir4": {"Vzz_1e21_V_per_m2": 15.0, "asymmetry": 0.39, "isotope": "191Ir", "quadrupole_coupling_size_MHz": 296, "highest_NQR_line_MHz": 152}, "Au1": {"Vzz_1e21_V_per_m2": -3.74, "asymmetry": 0.81, "Vzz_axis": "along a (towards a neighbouring Au)", "isotope": "197Au", "quadrupole_coupling_size_MHz": 49.5, "highest_NQR_line_MHz": 27.3}, "Au2": {"Vzz_1e21_V_per_m2": -3.35, "asymmetry": 0.73, "Vzz_axis": "along a (towards a neighbouring Au)", "isotope": "197Au", "quadrupole_coupling_size_MHz": 44.3, "highest_NQR_line_MHz": 24.1}, "B1": {"Vzz_1e21_V_per_m2": -0.27, "asymmetry": 0.4, "isotope": "11B", "quadrupole_coupling_size_MHz": 0.263, "highest_NQR_line_MHz": 0.135}, "B2": {"Vzz_1e21_V_per_m2": 0.9, "asymmetry": 0.07, "isotope": "11B", "quadrupole_coupling_size_MHz": 0.883, "highest_NQR_line_MHz": 0.442}, "B3": {"Vzz_1e21_V_per_m2": 0.39, "asymmetry": 0.24, "isotope": "11B", "quadrupole_coupling_size_MHz": 0.38, "highest_NQR_line_MHz": 0.192}}}, "ground_state": {"method": "r²SCAN", "program": "dft", "energy_above_hull_meV_per_atom": 46, "magnetic_order": "none"}, "notes_on_the_results": {"notes": ["By Löwdin's projections in the DFT code, Au1's d orbitals hold 9.74 electrons, and dxy + dx²−y² − (dxz + dyz)/2 − dz² is −0.01, with z along the axis of Vzz; Au2's d orbitals hold 9.74 electrons, and dxy + dx²−y² − (dxz + dyz)/2 − dz² is −0.01, with z along the axis of Vzz. These counts move charge from anions to cations, so they compare only between sites with like neighbours, and to about 0.03 electron. A positive imbalance makes Vzz more positive, but uneven p orbitals, which aren't counted, often outweigh it.", "The gradient at Au1 and Au2 is less sure than the known error says. Those of linear gold(I) were 11 to 38% too small, and those of square-planar gold(III) up to 1.9 mm/s off, most of all where the measured one is near zero.", "The gradient at Ir1, Ir2, Ir3 and Ir4 is less sure than the known error says.", "At Ir1, Ir2, Ir3, Ir4, B1, B2 and B3, a coarser mesh of k-points may change the gradient by up to a quarter, or by 0.04 × 10²¹ V/m² where it is small.", "Where the asymmetry is near 1, Vzz's sign and axis say little."]}, "run_times": {"this_property": ["r²SCAN single point with electric field gradients (9 atoms, 3,360 k-points): 2.4 min on 4 vCPUs (Intel Xeon).", "r²SCAN single point with electric field gradients on a coarser k-mesh as a check (9 atoms, 1,824 k-points): 74 s on 4 vCPUs (Intel Xeon).", "r²SCAN single point (9 atoms, 784 k-points): 64 s on 4 vCPUs (AMD EPYC).", "Together these used 19 vCPU-minutes."]}}